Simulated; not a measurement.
{"title": "Selective deposition: H₂ [hydrogen] on what WF₆ [tungsten hexafluoride] leaves on amorphous Si₃N₄ with 4.3 NH₂ and 4.3 NH per nm²", "notation": "A star marks what is bound to the surface. Where an atom is called the face's, it may be the fragment's.", "series": [{"series": "Selective deposition: H₂ [hydrogen] on what WF₆ [tungsten hexafluoride] leaves on each surface", "what_changes": "the surface"}, {"series": "Selective deposition: H₂ [hydrogen] on what each precursor leaves on amorphous Si₃N₄ with 4.3 NH₂ and 4.3 NH per nm²", "what_changes": "the precursor"}, {"series": "Selective deposition: each co-reactant on what WF₆ [tungsten hexafluoride] leaves on amorphous Si₃N₄ with 4.3 NH₂ and 4.3 NH per nm²", "what_changes": "the co-reactant"}], "method": {"slab": "The slab was cut from a glass that learned NEP potentials quenched from the melt, and that r²SCAN+rVV10 relaxed to zero stress. Its lower part is held, and the cut bonds there are capped with H. The learned PET-MAD-S 1.6 annealed both the glass and the slab's top, and r²SCAN+rVV10 then chose among several forms. It carries the product of the fastest first reaction that was found, N–H* + WF₆ → N–WF₅* + HF. For this record DFT relaxed all but the 39 held atoms of the slab's 110 (WSi₃₁N₄₆H₂₇F₅), in a periodic cell of 10.73 by 10.87 Å at 87° (1.16 nm²) that is 27.5 Å high.", "dft": "Plane-wave PAW DFT, with a cutoff of 570 eV (around which the plane waves fade out), the Γ point alone, Gaussian smearing of 0.01 eV and a dipole correction. Each gas is one molecule in a box, at the same cutoff. Structures were converged on r²SCAN+rVV10's own forces, to 0.03 eV/Å unless a doubt says otherwise, by our optimiser, in which a learned potential only chooses the next point. Each energy is then a single point with a search for lower electronic states, magnetic ones included. The values in HSE06-D3(BJ), optB88-vdW and rev-vdW-DF2 are such single points on r²SCAN+rVV10's structures, and not those methods' own minima or saddles. ωB97M-V was run only where r²SCAN+rVV10 gives the slab a gap of over 1.2 eV in all the states concerned.", "search_for_poses": "The bound state is the lowest unreacted one that the searches for reactions met, so only places near the reacting sites were tried.", "search_for_reactions": "The sorts of reaction were chosen by rule, from the molecule's groups and the face's sites. Each was searched with the potential PET-MAD (PET-MAD-S 1.6, learned from r²SCAN without spin), with D3(BJ) added, from many docked starts at a few sites of each kind, by climbing from half-made bonds and by driving them. A second search with a learned potential proposed further paths. DFT followed the likeliest paths of the likeliest sorts, going by their tops and by how firmly their products are held. A product is its own path's, and a lower one may lie at another site. A saddle has a negative curvature in DFT, and was followed down on both sides. No barrier was searched for between the gas, the bound state and a path's own start. A lower path, or another reaction altogether, may exist.", "warnings": "The optimiser's points go through the program's interface for dynamics, which can warn of a trajectory's energy whenever the search jumps to an unrelated structure. A real change of electronic state at a given structure shows against its single point, and is then listed as a doubt.", "states": "All of these are r²SCAN+rVV10's, unless a key names another method. An atom's number is its place in the cell, and a bonded neighbour is any atom within about 1.3 times the sum of the covalent radii, which at a saddle can be a mere contact. Energies count from the surface before the step, with any arriving gas far away. An imaginary wavenumber is from DFT's curvature along a direction that the optimiser's model gave, so its size is a lower limit. A slab's gap and edges are those of the whole thin slab at its k-points, surface states and underside included, so they aren't the material's own. Where a molecule has no bound empty level, its LUMO is a state of its box. The dipole is the whole cell's, and is positive where its positive end is on top. Lists of vibrations hold the other atoms still, and so can give a smaller imaginary one. Positions are those of the molecule and the atoms that hold it, with the vacuum along +z."}, "known_errors": ["This method's transition states missed our check against measurements: r²SCAN+rVV10 put 18 of 19, mostly of small molecules on silicon and metals, lower against the gas than experiments do, and was off by 0.38 eV on average (76% of their mean size, or 3.7 decades in a rate at 250 °C), and rev-vdW-DF2 by 0.30 eV (59%). A second check judged r²SCAN+rVV10's mean errors by pass marks that we fixed beforehand. Its measurements are mostly of small molecules, and its desorptions mostly of weakly bound ones, near 200 K. The 55 free-energy barriers to desorption from metals were 22% off, mostly too high, which passes, but is no better than guessing one value for all (rev-vdW-DF2 was 30% off, mostly too low, and misses). Without Au and Ag r²SCAN+rVV10's error is 32%, which would miss. The 31 on bare oxides and graphite were 18% off, which passes (rev-vdW-DF2 was 29% off, and misses). The 20 prefactors of desorption were 1.5 decades off, mostly too high, which only just passes, but is no better than guessing one value for all. The 16 free-energy barriers to a first reaction on metals were 26% off, mostly too low, which misses (rev-vdW-DF2 was 26% off, mostly too low, and misses). The 14 free-energy barriers to a layer's decomposition on metals were 51% off, mostly too high, which misses, and is no better than guessing one value for all (rev-vdW-DF2 was 50% off, and misses). The worst was four times too high, in a perfect layer that left its fragments no free site, and 3 more layers gave no value. The 10 chances that a precursor reacts at a collision were 4.2 decades off, too high in 8, which misses, and is no better than guessing one value for all (rev-vdW-DF2 was 4.0 decades off, too high in 8, and misses). About half of those references are our estimates from the dose that saturates a face, whereas the calculation is for its best site. The 12 chances that H₂ or CH₄ reacts at a collision with a metal were 1.6 decades off, too high in 12, which passes (rev-vdW-DF2 was 1.0 decades off, too high in 10, and passes). The 43 full layers' densities were 27% off, which misses. On metals the outcome was right for 42 of 43 molecules that react on heating, and 18 of 27 that leave whole, which misses. Another 5 of its slowest cases hadn't ended. No rate was checked for a precursor of Mo, Ru or Hf, on a native oxide, or for any precursor on a layer.", "In r²SCAN+rVV10, 39 bound states moved by 0.02 eV on average (1% of the binding), and by 0.2 eV at most. The tops of 34 fastest reactions moved by 0.11 eV (11% of the barrier): four were lower by 0.1 to 0.5 eV, and three were higher, the worst by 0.8 and 1.2 eV. Once a slower reaction's top fell by 0.5 eV, which made it the fastest. Both searches share their potentials and their rules for sites, so they can miss the same path.", "Outside the rates, energies are electronic ones, extrapolated to no smearing, with no zero-point, thermal or entropy terms and no spin–orbit coupling. They hold for this slab and coverage, and the slab's size wasn't varied for this case.", "The face is one ideal slab, without steps, defects or impurities other than any that its description names, and it carries one such molecule in each cell.", "These are calculated steps on ideal slabs, and no forecast of whether or where a film grows, even where the methods agree. A rule that we built on such steps called 22 of 50 published cases of selective deposition rightly (44%), where always saying “no selectivity” gets 25.", "The Si₃N₄ slab isn't in its lowest form. The values here count from the slab as it was prepared, unless they say otherwise."], "doubts": ["This is one patch of 1.2 nm² of one glass, whose sites differ from each other and from other patches'. Its top has tetrahedra that share an edge, which may be unusually reactive.", "The fragment is taken as given. By r²SCAN+rVV10 at 250 °C and 10 Pa it forms at 10^4.0 s⁻¹ for each site. That first reaction has doubts of its own."], "binding": {"value": {"quantity": "adsorption energy, which is negative where it binds. With its sign turned it's the barrier to desorption, if none lies in the way of adsorption", "eV": {"r²SCAN+rVV10": -0.09, "HSE06-D3(BJ)": -0.11, "optB88-vdW": -0.12, "rev-vdW-DF2": -0.08}, "agreement": "The slab's 4 methods with dispersion agree on the sign, and span 0.04 eV, about a value near zero."}, "held_by": "no bond or hydrogen bond, going by distances", "shortest_distances_Å": {"its H to the face's N": 2.91}, "states": {"the surface alone": {"bonded_neighbours_Å": {"N65": "H89 1.02, Si64 1.69, Si47 1.70", "H89": "N65 1.02"}, "bader_charges_e": {"N65": -2.06, "H89": 0.44}, "gap_eV": {"r²SCAN+rVV10": 0.9, "HSE06-D3(BJ)": 1.8}, "band_edges_from_the_vacuum_eV": {"r²SCAN+rVV10": {"highest_filled": -5.59, "lowest_empty": -4.69}, "HSE06-D3(BJ)": {"highest_filled": -6.22, "lowest_empty": -4.43}}, "dipole_e_Å": -0.23}, "the free molecule": {"bonded_neighbours_Å": {"H111": "H112 0.74"}, "bader_charges_e": {"H111": 0.0}, "homo_lumo_gap_eV": {"r²SCAN+rVV10": 10.91, "HSE06-D3(BJ)": 11.49}}, "the bound molecule": {"bonded_neighbours_Å": {"N65": "H89 1.02, Si64 1.69, Si47 1.70", "H89": "N65 1.02", "H111": "H112 0.74"}, "bader_charges_e": {"N65": -2.06, "H89": 0.44, "H111": -0.01, "sum over the atoms from the gas": 0.0}, "gap_eV": {"r²SCAN+rVV10": 0.88, "HSE06-D3(BJ)": 1.78}, "dipole_e_Å": -0.21}}, "vibrations": {"method": "r²SCAN+rVV10, harmonic, with imaginary wavenumbers written as negative", "moving_atoms": "H2", "zero_point_energy_less_the_reactants_eV": 0.05, "wavenumbers_per_cm": [4372, 281, 213, 180, 156, 104]}, "positions_Å": "Si47 -0.70 5.76 11.46; Si64 -2.83 7.51 12.56; N65 -2.01 6.03 12.52; H89 -2.18 5.30 13.21; H111 -0.99 6.30 15.24; H112 -0.68 6.40 15.91"}, "reactions": [{"sort": "transfer of its hydrogen to the fragment's F", "equation": "WF₅* + H₂ → WHF₄* + HF", "reacting_bonds": {"where_the_path's_search_began": "at the grafted W, with the proton brought to an NH₂ bonded to one Si", "bonds_to_form": ["W105–H111"], "bonds_to_break": ["H111–H112", "W105–F108"], "pairs_that_the_search_drew_together": ["H112–F108", "H112–N102"]}, "outcome": "Two saddles were found on the path. The product has a lower form, which a learned potential found and DFT relaxed, and the way to it wasn't calculated.", "doubts": ["Some of these results are doubtful; see the notes after them."], "clusters": "A value “on a cluster” is the slab's in HSE06-D3(BJ), plus the named method's less HSE06-D3(BJ)'s on H9F5N2SiW, which is cut from each structure around the reacting atoms, with H on its 4 cut bonds. A gas is its own cluster. Those runs are the DFT code's, all-electron and scalar-relativistic, with the functionals in x2c-TZVPPall with added diffuse functions, and with no counterpoise correction. Whatever the cluster leaves out, such as most of a molecule's binding by dispersion, stays the hybrid's. As a test of the cut, the change from r²SCAN+rVV10 to HSE06-D3(BJ) in the barrier differs by 0.05 eV between cluster and slab, or 4% of that value.", "values": [{"quantity": "barrier, from the bound molecule to the highest saddle", "eV": {"r²SCAN+rVV10": 1.23, "HSE06-D3(BJ)": 0.99, "optB88-vdW": 1.29, "rev-vdW-DF2": 1.23}, "agreement": "The slab's 4 methods with dispersion span 0.30 eV, or 24% of r²SCAN+rVV10's value."}, {"quantity": "energy of the highest saddle, from the reactants apart", "eV": {"r²SCAN+rVV10": 1.13, "HSE06-D3(BJ)": 0.88, "optB88-vdW": 1.17, "rev-vdW-DF2": 1.15, "ωB97M-V on a cluster": 0.99}, "agreement": "The slab's 4 methods with dispersion agree on the sign, and span 0.29 eV, or 26% of r²SCAN+rVV10's value."}, {"quantity": "reaction energy with all the products on the surface, from the reactants apart", "eV": {"r²SCAN+rVV10": 0.86, "HSE06-D3(BJ)": 0.6, "optB88-vdW": 0.89, "rev-vdW-DF2": 0.86, "ωB97M-V on a cluster": 0.68}, "agreement": "The slab's 4 methods with dispersion agree on the sign, and span 0.29 eV, or 34% of r²SCAN+rVV10's value."}, {"quantity": "reaction energy with the by-product in the gas, from the reactants apart", "eV": {"r²SCAN+rVV10": 1.53, "HSE06-D3(BJ)": 1.23, "optB88-vdW": 1.55, "rev-vdW-DF2": 1.49, "ωB97M-V on a cluster": 1.31}, "agreement": "The slab's 4 methods with dispersion agree on the sign, and span 0.32 eV, or 21% of r²SCAN+rVV10's value."}, {"quantity": "the same, with the product in its settled form", "eV": {"r²SCAN+rVV10": 1.19, "HSE06-D3(BJ)": 0.96, "optB88-vdW": 1.27, "rev-vdW-DF2": 1.16}, "agreement": "The slab's 4 methods with dispersion agree on the sign, and span 0.31 eV, or 26% of r²SCAN+rVV10's value."}, {"quantity": "desorption energy of the by-product, which includes the surface's relaxation afterwards, with no barrier searched for", "eV": {"r²SCAN+rVV10": 0.67, "HSE06-D3(BJ)": 0.62, "optB88-vdW": 0.66, "rev-vdW-DF2": 0.63, "ωB97M-V on a cluster": 0.62}, "agreement": "The slab's 4 methods with dispersion agree on the sign, and span 0.05 eV, or 7% of r²SCAN+rVV10's value."}], "states": [{"state": "the path's start", "is": "a minimum", "energy_eV": -0.05, "lengths_Å": {"W105–H111": 5.16, "H111–H112": 0.74, "W105–F108": 1.85, "H112–F108": 4.62, "H112–N102": 3.06}}, {"state": "saddle 1", "is": "a saddle", "energy_eV": 0.72, "lengths_Å": {"W105–H111": 1.98, "H111–H112": 0.87, "W105–F108": 1.9, "H112–F108": 2.24, "H112–N102": 1.53}, "angles_deg": {"H112–H111–W105": 115, "F108–W105–H111": 72}, "imaginary_wavenumber_per_cm": 407, "bonded_neighbours_Å": {"N102": "H104 1.02, H103 1.02, Si71 1.78", "W105": "F109 1.87, F107 1.88, F108 1.90, F110 1.90, F106 1.91, N97 1.93, H111 1.98", "F108": "W105 1.90", "H111": "H112 0.87, W105 1.98", "H112": "H111 0.87"}, "bader_charges_e": {"N102": -1.45, "W105": 3.23, "F108": -0.65, "H111": -0.28, "H112": 0.31}, "gap_eV": {"r²SCAN+rVV10": 1.55, "HSE06-D3(BJ)": 2.47}, "dipole_e_Å": -0.31}, {"state": "intermediate 1", "is": "a minimum", "energy_eV": 0.07, "lengths_Å": {"W105–H111": 1.69, "H111–H112": 2.63, "W105–F108": 2.0, "H112–F108": 1.7, "H112–N102": 1.04}}, {"state": "saddle 2", "is": "a saddle", "energy_eV": 1.13, "lengths_Å": {"W105–H111": 1.7, "H111–H112": 3.54, "W105–F108": 4.34, "H112–F108": 0.94, "H112–N102": 2.19}, "angles_deg": {"H112–H111–W105": 114, "F108–W105–H111": 50}, "imaginary_wavenumber_per_cm": 382, "bonded_neighbours_Å": {"N102": "H103 1.01, H104 1.01, Si71 1.71", "W105": "H111 1.70, F110 1.87, F109 1.87, F106 1.88, F107 1.88, N97 1.91", "F108": "H112 0.94", "H111": "W105 1.70", "H112": "F108 0.94"}, "bader_charges_e": {"N102": -1.6, "W105": 3.02, "F108": -0.77, "H111": -0.28, "H112": 0.72}, "gap_eV": {"r²SCAN+rVV10": 1.03, "HSE06-D3(BJ)": 2.01}, "dipole_e_Å": -0.1}, {"state": "the path's end", "is": "a minimum", "energy_eV": 0.86, "lengths_Å": {"W105–H111": 1.69, "H111–H112": 4.46, "W105–F108": 5.0, "H112–F108": 0.97, "H112–N102": 2.79}, "bonded_neighbours_Å": {"N102": "H103 1.01, H104 1.01, Si71 1.72", "W105": "H111 1.69, F110 1.87, F106 1.87, F109 1.88, F107 1.88, N97 1.91", "F108": "H112 0.97", "H111": "W105 1.69", "H112": "F108 0.97"}, "bader_charges_e": {"N102": -1.56, "W105": 3.01, "F108": -0.79, "H111": -0.26, "H112": 0.7}, "gap_eV": {"r²SCAN+rVV10": 1.24, "HSE06-D3(BJ)": 2.23}, "dipole_e_Å": -0.24}, {"state": "the surface after the step", "is": "a minimum", "lengths_Å": {"W105–H111": 1.69}, "bonded_neighbours_Å": {"N102": "H104 1.01, H103 1.01, Si71 1.72", "W105": "H111 1.69, F106 1.87, F109 1.88, F110 1.88, F107 1.88, N97 1.90", "H111": "W105 1.69"}, "bader_charges_e": {"N102": -1.54, "W105": 3.0, "H111": -0.27}, "gap_eV": {"r²SCAN+rVV10": 1.05, "HSE06-D3(BJ)": 2.03}, "band_edges_from_the_vacuum_eV": {"r²SCAN+rVV10": {"highest_filled": -5.25, "lowest_empty": -4.2}, "HSE06-D3(BJ)": {"highest_filled": -5.86, "lowest_empty": -3.83}}, "dipole_e_Å": 0.0}, {"state": "the leaving gas", "is": "a molecule of HF", "lengths_Å": {"H112–F108": 0.92}, "bonded_neighbours_Å": {"F108": "H112 0.92", "H112": "F108 0.92"}, "bader_charges_e": {"F108": -0.72, "H112": 0.72}, "homo_lumo_gap_eV": {"r²SCAN+rVV10": 9.74, "HSE06-D3(BJ)": 10.74}}, {"state": "the settled product", "bonded_neighbours_Å": {"N102": "H103 1.01, H104 1.02, Si71 1.80, W105 2.38", "W105": "H111 1.70, F109 1.88, F107 1.89, F106 1.90, F110 1.92, N97 1.94, N102 2.38", "H111": "W105 1.70"}, "bader_charges_e": {"N102": -1.48, "W105": 3.04, "H111": -0.3}, "gap_eV": {"r²SCAN+rVV10": 1.94, "HSE06-D3(BJ)": 2.97}, "dipole_e_Å": -0.5}], "vibrations_at_its_top": {"method": "r²SCAN+rVV10, harmonic, with imaginary wavenumbers written as negative", "moving_atoms": "H4FN", "zero_point_energy_less_the_reactants_eV": 0.18, "wavenumbers_per_cm": [3711, 3661, 3554, 2017, 1556, 960, 789, 771, 701, 666, 476, 369, 269, 211, 132, 85, 53, -372]}, "positions_Å": {"saddle 2": "Si71 1.29 1.43 13.23; N97 1.39 5.09 13.93; N102 0.96 1.85 14.85; H103 0.41 1.27 15.47; H104 1.29 2.69 15.29; W105 2.64 5.67 15.26; F106 1.13 6.47 16.04; F107 4.13 5.14 16.26; F108 3.83 1.51 15.52; F109 3.25 7.43 15.44; F110 3.83 5.22 13.89; H111 2.05 4.42 16.25; H112 3.02 1.19 15.19", "the surface after the step": "Si71 1.28 1.41 13.23; N97 1.38 5.10 13.93; N102 0.76 1.85 14.82; H103 0.09 1.20 15.22; H104 1.52 1.97 15.48; W105 2.61 5.63 15.27; F106 1.13 6.49 16.04; F107 4.07 4.96 16.26; F109 3.31 7.35 15.52; F110 3.82 5.19 13.90; H111 1.95 4.41 16.24"}, "notes_on_the_results": {"doubts": ["Its rate has the by-product leave before the product takes its settled form. If the two go together, the reaction may last more readily than its rate says, by up to 1.7 decades in r²SCAN+rVV10 at 250 °C."]}}], "rates": {"about": "Rates are by transition-state theory, from each named method's energies on r²SCAN+rVV10's structures, with a value for each temperature. The spread is the range of the methods' logarithms. rev-vdW-DF2 and optB88-vdW are close kin, so their agreement shows little. Gases are ideal, with their translation, rigid rotation, symmetry number and spin. Calculated vibrations are r²SCAN+rVV10's harmonic ones, of the whole molecule and of the surface's light atoms that it engages. A small imaginary one counts as real, and any under 50 cm⁻¹ is raised to that. Every site is taken to cover 0.2 nm², to match the calculated one, to ignore its neighbours and to trap each molecule that strikes it while it's empty. Desorption follows from that by detailed balance. “At once” marks a constant over kT/h, about 10¹³ s⁻¹, where this theory fails and no spread is given. A reaction's rate is how fast an unreacted site is converted for good, if that were its only reaction. A product can fall back until its by-product leaves, or until a further step uses it up, which is assumed to take a second. Only the time that a site spends unreacted is counted, so a rate can exceed that step's. The rate includes the wait for a molecule, so it can't exceed the collisions, and methods that all reach that limit may still differ on the barrier. Tunnelling, other conformers and a weakly bound molecule's free gliding are left out, so the spread isn't the whole error. These are single steps on an ideal face, and not rates of growth.", "celsius": [150, 250, 350, 450], "gas_pressure_Pa": 10, "log10_collisions_with_a_site_per_second": [5.3, 5.2, 5.2, 5.1], "the_whole_molecule": {"vibrations": "calculated", "entropy_of_adsorption_J_per_mol_K_at_250_C_and_1_bar": -75, "desorption": {"log10_prefactor_per_second_at_250_C": 12.9, "arrhenius_activation_energy_eV_at_250_C": {"optB88-vdW": 0.02, "HSE06-D3(BJ)": 0.01}, "log10_rate_constant_per_second": {"r²SCAN+rVV10": [12.9, 12.9, 12.9, 12.9], "rev-vdW-DF2": ["at once", 13.0, 12.9, 12.9], "optB88-vdW": [12.6, 12.7, 12.7, 12.7], "HSE06-D3(BJ)": [12.7, 12.8, 12.8, 12.8], "spread": [null, 0.3, 0.2, 0.2]}}, "log10_share_of_sites_taken_if_it_did_not_react": {"r²SCAN+rVV10": [-7.6, -7.7, -7.7, -7.7], "rev-vdW-DF2": [-7.7, -7.8, -7.8, -7.8], "optB88-vdW": [-7.3, -7.5, -7.5, -7.6], "HSE06-D3(BJ)": [-7.5, -7.6, -7.6, -7.6], "spread": [0.4, 0.3, 0.3, 0.2]}}, "reactions": [{"equation": "WF₅* + H₂ → WHF₄* + HF", "vibrations": "calculated", "over_its_transition_state_from_the_bound_molecule": {"log10_prefactor_per_second_at_250_C": 11.9, "arrhenius_activation_energy_eV_at_250_C": {"r²SCAN+rVV10": 1.3, "rev-vdW-DF2": 1.3, "optB88-vdW": 1.36, "HSE06-D3(BJ)": 1.06}, "log10_rate_constant_per_second": {"r²SCAN+rVV10": [-3.6, -0.6, 1.4, 2.8], "rev-vdW-DF2": [-3.6, -0.7, 1.3, 2.8], "optB88-vdW": [-4.3, -1.2, 0.9, 2.4], "HSE06-D3(BJ)": [-0.7, 1.7, 3.3, 4.5], "spread": [3.6, 2.9, 2.4, 2.1]}}, "log10_reverse_rate_constant_per_second": {"r²SCAN+rVV10": [10.2, 10.9, 11.3, 11.6], "rev-vdW-DF2": [10.0, 10.7, 11.2, 11.5], "optB88-vdW": [10.1, 10.8, 11.2, 11.5], "HSE06-D3(BJ)": [10.1, 10.8, 11.2, 11.5], "spread": [0.2, 0.2, 0.1, 0.1]}, "desorption_of_its_by_product": {"log10_prefactor_per_second_at_250_C": 15.0, "arrhenius_activation_energy_eV_at_250_C": {"r²SCAN+rVV10": 0.6, "rev-vdW-DF2": 0.56, "optB88-vdW": 0.59, "HSE06-D3(BJ)": 0.56}, "log10_rate_constant_per_second": {"r²SCAN+rVV10": [7.8, 9.2, 10.1, 10.8], "rev-vdW-DF2": [8.3, 9.6, 10.5, 11.1], "optB88-vdW": [7.9, 9.3, 10.2, 10.8], "HSE06-D3(BJ)": [8.3, 9.6, 10.5, 11.1], "spread": [0.5, 0.4, 0.4, 0.3]}}, "log10_chance_that_a_colliding_molecule_reacts_before_it_leaves": {"r²SCAN+rVV10": [-18.9, -15.2, -12.7, -11.0], "rev-vdW-DF2": [-18.3, -14.8, -12.4, -10.7], "optB88-vdW": [-19.1, -15.4, -12.9, -11.1], "HSE06-D3(BJ)": [-15.2, -12.3, -10.3, -8.9], "spread": [3.9, 3.1, 2.6, 2.2]}, "log10_rate_per_site_per_second": {"r²SCAN+rVV10": [-13.6, -10.0, -7.5, -5.8], "rev-vdW-DF2": [-13.1, -9.6, -7.2, -5.6], "optB88-vdW": [-13.9, -10.2, -7.7, -6.0], "HSE06-D3(BJ)": [-10.0, -7.1, -5.1, -3.7], "spread": [3.9, 3.1, 2.6, 2.3]}}]}, "run_times": ["r²SCAN+rVV10 relaxation, with the learned potential PET-MAD choosing the steps, 6 runs (110 to 112 atoms): 57 to 135 s each on 16 vCPUs (AMD EPYC, Intel Xeon).", "r²SCAN+rVV10 single point, with a search for lower electronic states, 11 runs (110 to 112 atoms): 60 to 212 s each on 16 vCPUs (AMD EPYC, Intel Xeon).", "r²SCAN+rVV10 relaxation of a molecule in the DFT code, with the learned potential PET-MAD choosing the steps, 2 runs (2 atoms): 11 to 19 s each on 8 vCPUs (AMD EPYC, Intel Xeon).", "r²SCAN+rVV10 single point of a molecule in the DFT code, with a search for lower electronic states, 2 runs (2 atoms): 14 to 21 s each on 8 vCPUs (AMD EPYC, Intel Xeon).", "search for the step's paths with the learned potential PET-MAD and D3(BJ) (112 atoms): 7,123 s on 16 vCPUs (AMD EPYC).", "first guesses at the step's saddles with the learned potential PET-MAD and D3(BJ) (112 atoms): 418 s on 16 vCPUs (AMD EPYC).", "searches for saddles and their ends with a learned potential, and not DFT, 3 runs (112 atoms): 26 to 115 s each on one shared H100.", "turning groups about their bonds, with no energies: 2 s on 4 vCPUs (AMD EPYC).", "checks of the proposed structures with the learned potential PET-MAD and D3(BJ) (112 atoms): 374 s on 8 vCPUs (AMD EPYC).", "r²SCAN+rVV10 search for saddles and their ends in the DFT code, with the learned potential PET-MAD choosing the steps (112 atoms): 1,949 s on 32 vCPUs (Intel Xeon).", "anneals by molecular dynamics, and relaxations with a learned potential, and not DFT (110 atoms): 52 s on one shared H100.", "rev-vdW-DF2 single point, with a search for lower electronic states, 2 runs (110 atoms): 66 to 179 s each on 16 vCPUs (Intel Xeon).", "optB88-vdW single point, with a search for lower electronic states, 2 runs (110 atoms): 96 to 124 s each on 16 vCPUs (Intel Xeon).", "HSE06-D3(BJ) single point, with a search for lower electronic states, 2 runs (110 atoms): 144 to 297 s each on 16 vCPUs (AMD EPYC, Intel Xeon).", "ωB97M-V single point, with a search for lower electronic states (110 atoms): 736 s on 16 vCPUs (Intel Xeon).", "rev-vdW-DF2 single point of a molecule in the DFT code, with a search for lower electronic states, 2 runs (2 atoms): 11 to 17 s each on 8 vCPUs (AMD EPYC, Intel Xeon).", "optB88-vdW single point of a molecule in the DFT code, with a search for lower electronic states, 2 runs (2 atoms): 9 to 19 s each on 8 vCPUs (AMD EPYC, Intel Xeon).", "HSE06-D3(BJ) single point of a molecule in the DFT code, with a search for lower electronic states, 2 runs (2 atoms): 13 to 19 s each on 8 vCPUs (AMD EPYC, Intel Xeon).", "rev-vdW-DF2 single points on 5 structures in the DFT code, with a search for lower electronic states (112 atoms): 306 s on 16 vCPUs (Intel Xeon).", "optB88-vdW single points on 5 structures in the DFT code, with a search for lower electronic states (112 atoms): 303 s on 16 vCPUs (Intel Xeon).", "HSE06-D3(BJ) single points on 5 structures in the DFT code, with a search for lower electronic states (112 atoms): 1,105 s on 16 vCPUs (AMD EPYC).", "r²SCAN+rVV10 force constants by finite differences in the DFT code, 7 runs (110 to 112 atoms): 103 to 465 s each on 16 vCPUs (AMD EPYC, Intel Xeon).", "r²SCAN+rVV10 force constants by finite differences in the DFT code, 2 runs (2 atoms): 23 to 36 s each on 8 vCPUs (AMD EPYC).", "single points of a molecule or a capped cluster in HSE06-D3(BJ), ωB97M-V, r²SCAN+rVV10, in a triple-zeta basis, in the DFT code, 8 runs (2 to 18 atoms): 6 to 42 s each on 8 vCPUs (AMD EPYC, Intel Xeon)."]}